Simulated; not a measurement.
{"formula": "Sc6NiPt5", "space_group": "Cmmm", "property": "orbital make-up of the electronic states", "method": {"name": "r²SCAN, with Löwdin's projections of the states", "program": "our DFT code", "known_error": "In our tests on 61 crystals, our DFT code and VASP agreed within 0.05 eV on a centre and 1 point on a share nine times in ten, but another choice of orbitals often changes a share by 10 to 60% of itself, and typically moves a centre by 0.1 eV, or by 0.3 for an early metal's d and 0.7 for a metal's p."}, "notes": ["Our DFT code projects the states on free atoms' orbitals, made orthogonal by Löwdin's method, and our own script averages over energy, so counts and shares are approximate.", "A shell's centre is the mean energy of the middle 80% of its filled states, over all its element's atoms, and its marks are the means around their 10% and 90% points. Its count includes its share of the bonds, so a formally empty shell has one too.", "Energies are from the Fermi level, and states are counted down to −12 eV, or −17 for Sc 3d. A shell may have gaps between its marks, so its centre is a mean and needn't be a level. Weight in a distant band can pull a mark far out, and the centre too.", "Densities of states are of both spins, and are converged to about 5%, except beside narrow peaks and in dips. Those at the Fermi level are averaged over about 0.1 eV, so beside a steep edge they take in its tail.", "The rest of the states lies in shells that aren't named, such as most elements' outer s, or in no orbital, as between the atoms. Most metals' empty p shells aren't projected on, so their neighbours' counts and shares take in part of that weight.", "The d shell of Sc is wide enough to take in part of the neighbours' states, so its weight in the filled states and at the Fermi level can be too high.", "These states are calculated without spin–orbit coupling, which would split Pt 5d."], "structure": {"cell": {"a": 4.613, "b": 13.868, "c": 6.531}, "sites": [["Sc", "4k", 0, 0, 0.2478], ["Sc", "8n", 0, 0.3353, 0.2479], ["Ni", "2b", 0.5, 0, 0], ["Pt", "2c", 0.5, 0, 0.5], ["Pt", "4i", 0, 0.1615, 0], ["Pt", "4j", 0, 0.1712, 0.5]], "relaxed_in": "r²SCAN", "starting_structure": "a calculated one from the Alexandria database"}, "values": {"filled_shells": {"Sc 3d": {"electrons_per_atom": 1.8, "centre_eV": -2.94, "lower_mark_eV": -5.2, "upper_mark_eV": -0.4}, "Ni 3d": {"electrons_per_atom": 8.9, "centre_eV": -1.78, "lower_mark_eV": -2.6, "upper_mark_eV": -0.9}, "Pt 5d": {"electrons_per_atom": 9.0, "centre_eV": -3.91, "lower_mark_eV": -5.0, "upper_mark_eV": -2.4}}, "states_at_the_fermi_level_per_eV_per_atom": 0.56, "mean_states_per_eV_per_atom_in_ranges_from_the_fermi_level": {"−1.5 to 0 eV": 0.47, "−0.3 to 0 eV": 0.54, "0 to 0.3 eV": 0.62, "0 to 1.5 eV": 0.99}, "shares_at_the_fermi_level_percent": {"Sc 3d": 44, "Pt 5d": 17, "Ni 3d": 9, "the rest": 29}, "states_at_the_fermi_level_per_eV_per_atom_of_its_element": {"Sc 3d": 0.5, "Ni 3d": 0.63, "Pt 5d": 0.23}}, "ground_state": {"method": "r²SCAN", "program": "our DFT code", "energy_above_hull_meV_per_atom": 9, "magnetic_order": "none"}, "notes_on_the_results": {"notes": ["Within 1.5 eV of the Fermi level the density of states, per eV and atom and averaged over about 0.1 eV, is highest (1.59) at the upper end of that range. Within 1.5 eV of the Fermi level it is lowest (0.29) at −1.00 eV."]}, "run_times": {"this_property": ["Our DFT code, r²SCAN single point with density of states (12 atoms, 384 k-points, 2,250-point k-mesh for the density of states): 48 s on 16 vCPUs (AMD EPYC)."]}}